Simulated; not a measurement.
{"formula": "NiAuGa2Te4", "space_group": "I-4", "property": "relaxed structure and formation energy", "method": {"name": "r²SCAN+rVV10", "program": "dft"}, "notes": ["A learned potential took the relaxation's first steps, and DFT finished it. No distortion of lower symmetry was looked for, except any that an order of spins or orbitals brings, so the crystal may be unstable against one.", "The values with spin–orbit coupling rest on a further run, with no atom moved and the spins started along c. All the others leave it out.", "The hull is built from a list of measured and predicted phases of these elements, in the same method. Most of those were relaxed by a learned potential and then loosely by DFT, which in a few left the potential's cell as it was.", "In our tests the cohesive energies of 22 transition metals missed by 0.4 eV per atom on average, and a compound carries its elements' errors in proportion.", "The states at the Fermi level are averaged over about 0.1 eV.", "A label such as Ga1 counts that element's sites, in the structure's order.", "Our list of phases has no other structure of this formula, so none was compared.", "r²SCAN+rVV10 can give a metal moments that are too large, or that the real one lacks, and can choose the wrong order."], "structure": {"cell": {"a": 6.142, "c": 11.793}, "sites": [["Ni", "2a", 0, 0, 0], ["Au", "2c", 0, 0.5, 0.25], ["Ga", "2b", 0, 0, 0.5], ["Ga", "2d", 0, 0.5, 0.75], ["Te", "8g", 0.2355, 0.2443, 0.8824]], "relaxed_in": "r²SCAN+rVV10", "before_relaxation": {"source": "a calculated one from the Open Quantum Materials Database", "space_group": "I-4", "cell": {"a": 6.142, "c": 12.299}, "sites": [["Ni", "2a", 0, 0, 0], ["Au", "2c", 0, 0.5, 0.25], ["Ga", "2b", 0, 0, 0.5], ["Ga", "2d", 0, 0.5, 0.75], ["Te", "8g", 0.2316, 0.2361, 0.8825]]}}, "values": {"formation_energy_eV_per_atom": -0.212, "energy_above_hull_meV_per_atom": 90, "cohesive_energy_eV_per_atom": 3.31, "band_gap_eV": 0.0, "states_at_fermi_level_per_eV_per_atom": 0.21, "unenhanced_sommerfeld_coefficient_mJ_per_K2_per_mol_of_atoms": 0.48, "density_g_per_cm3": 6.76, "volume_Å3_per_atom": 27.81, "magnetic_order": "antiferromagnetic", "kind_of_order_is_decided_in_this_method": true, "net_moment_μB_per_formula_unit": 0.0, "formation_energy_with_spin_orbit_eV_per_atom": -0.203, "band_gap_with_spin_orbit_eV": 0.0, "states_at_fermi_level_with_spin_orbit_per_eV_per_atom": 0.21, "dimensions_of_bonding": 3, "is_polar": false, "nearest_neighbours_Å": {"Ni–Te": 2.5, "Ga–Te": 2.65, "Au–Te": 2.71}, "neighbours": {"Ni": "4 Te at 2.50 Å [NiTe₄ tetrahedron]", "Au": "4 Te at 2.71 Å [AuTe₄ tetrahedron]", "Ga1": "4 Te at 2.65 Å [GaTe₄ tetrahedron, angles 106 to 117°]", "Ga2": "4 Te at 2.65 Å [GaTe₄ tetrahedron]", "Te": "1 Ni at 2.50 Å, 2 Ga at 2.65 Å and 1 Au at 2.71 Å"}, "lowest_mixture_of_other_formulas": [{"formula": "Ga7Te10", "space_group": "R32", "share_of_atoms": 0.559, "formation_energy_eV_per_atom": -0.388, "structure_is_from": "the Materials Project"}, {"formula": "NiTe2", "space_group": "P-3m1", "share_of_atoms": 0.197, "formation_energy_eV_per_atom": -0.245, "structure_is_from": "the Materials Project"}, {"formula": "Au", "share_of_atoms": 0.125}, {"formula": "Ni3GaTe2", "space_group": "P6_3/mmc", "share_of_atoms": 0.118, "formation_energy_eV_per_atom": -0.31, "structure_is_from": "OQMD"}], "energy_above_that_mixture_meV_per_atom": 90}, "notes_on_the_results": {"notes": ["Through its 4 Te, Ni shares corners with 4 Au and 8 Ga. Through its 4 Te, Au shares corners with 4 Ni and 8 Ga. Through its 4 Te, each Ga shares corners with 4 Ni, 4 Au and 4 Ga (Ga–Te–Ga 107°).", "The formation energy is relative to ferromagnetic fcc Ni, fcc Au, α-Ga and trigonal Te.", "It has no gap, as the valence and conduction bands overlap, by at least 0.38 eV.", "With spin–orbit coupling it has no gap, as the valence and conduction bands overlap by at least 0.51 eV. Without it there is none, as they overlap by at least 0.38 eV. The two overlaps come from different k-points, so a change in them needn't all be the coupling's."], "on_the_method": {"known_error": "On compounds with a large volume per atom in our tests, it missed measured formation enthalpies by 0.06 eV per atom and volumes by 1.7% on average. Its competing phases and elements may have used any of our builds. Put on one zero, their energies agreed within 0.13 meV per atom in nine of ten, but about one magnetic run in fifty ended in another state."}}, "run_times": {"relaxation_and_ground_state": ["The learned potential PET-OMat, first guess at the structure, which DFT may not use (8 atoms): 10 s on 4 vCPUs (AMD EPYC).", "r²SCAN+rVV10 single point, 2 runs (8 atoms): 14 s (4×4×4 k-mesh, spin-polarised) and 26 s (200 k-points, light settings) on 4 vCPUs.", "r²SCAN+rVV10 single point, 8 runs: from 8 s (8 atoms, 200 k-points, spin-polarised, light settings) to 73 s (16 atoms, 216 k-points, spin-polarised) on 16 vCPUs, summing to 3.4 min.", "r²SCAN+rVV10 relaxation, 2 runs (8 atoms, 200 k-points): 13 s (5 steps) and 20 s (spin-polarised, 6 steps) on 16 vCPUs (AMD EPYC).", "r²SCAN+rVV10 single point with band energies, 3 runs (16 atoms, 216 k-points, spin-polarised): from 58 s (bands at 9 k-points) to 83 s (bands at 158 k-points) on 16 vCPUs (AMD EPYC), summing to 3.4 min.", "r²SCAN+rVV10 single point with density of states (16 atoms, 45 k-points, 360-point k-mesh for the density of states, spin-polarised): 75 s on 16 vCPUs (Intel Xeon).", "r²SCAN+rVV10+SOC single point with density of states (16 atoms, 45 k-points, 360-point k-mesh for the density of states): 2.9 min on 16 vCPUs (Intel Xeon).", "r²SCAN+rVV10+SOC single point with band energies (16 atoms, 45 k-points, bands at 12 k-points): 46 s on 16 vCPUs (AMD EPYC).", "Together these used 3.3 vCPU-hours."]}}